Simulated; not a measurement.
{"formula": "Na3TiCl6", "space_group": "P2_1/c", "property": "phonon spectrum", "method": {"name": "harmonic phonons by finite displacements in r²SCAN+U", "program": "The DFT code for the forces and phonopy 4.13 for the interpolation, with our own scripts for the force constants and sums", "known_error": "In our tests of r²SCAN on magnetic insulators, mostly with a U, the highest optical frequency at Γ, without any longitudinal shift, was typically 1% from the measured one and at worst 35% (17 crystals), and the entropy, which lacks the spins' part, up to 22% too low (4)."}, "notes": ["The force constants are from frozen waves at 8 distinct wavevectors, on a superlattice that is at least 13 Å across.", "The LO–TO splitting is from Born charges and ε∞ found by perturbation theory with PBEsol+U, on the crystal as relaxed in PBEsol+U, with a U of 4 eV on Ti, so the longitudinal modes and the highest frequency are less sure than the rest.", "The optical frequencies at Γ are without the shift of the longitudinal modes.", "The sums over the modes are given whether or not the crystal survives to each temperature, and leave out anharmonicity, thermal expansion and the spins' part.", "An instability between the calculated wavevectors could be missed, as could a weak one to a uniform strain.", "The Debye temperature is that of a Debye spectrum with the same mean frequency, and can lie far from the usual one, which rests on the sound waves.", "The dispersion's lines are in the reciprocal axes of the conventional cell, and run from Γ up to the wave that doubles the primitive cell. A point with * is interpolated, which is least sure for the lowest branches, and can make a real mode imaginary. At ζ = 0 the longitudinal modes have their shift for that direction.", "Wavevectors q are in the reciprocal axes of the conventional cell.", "The remaining notes are on the crystal's structure and ground state.", "In our tests on five chlorides and bromides, the gap in r²SCAN with a U was up to 1.5 eV too narrow.", "r²SCAN+U can choose the wrong magnetic order, or give one to a crystal that really has none.", "A U can give moments to a compound with one d electron that really has none, as it does the metal SrVO₃, and VO₂, whose ions really pair."], "caution": "The crystal's structure or ground state is in some doubt; see the notes after the results.", "structure": {"cell": {"a": 6.637, "b": 7.084, "c": 11.769, "beta": 123.78}, "sites": [["Na", "2a", 0, 0, 0], ["Na", "4e", 0.2099, 0.0857, 0.7445], ["Ti", "2d", 0.5, 0, 0.5], ["Cl", "4e", 0.1343, 0.1775, 0.4356], ["Cl", "4e", 0.2665, 0.7074, 0.4295], ["Cl", "4e", 0.4057, 0.0509, 0.2696]], "relaxed_in": "r²SCAN+U (U = 1.4 eV on Ti)", "starting_structure": "a calculated one from the Materials Project"}, "values": {"has_imaginary_modes": false, "highest_frequency_cm-1": 347, "optical_frequencies_at_gamma_cm-1": [42, 46, 52, 56, 65, 76, 78, 86, 88, 88, 90, 92, 93, 94, 95, 99, 104, 105, 112, 118, 121, 121, 126, 135, 137, 138, 138, 145, 153, 156, 158, 162, 163, 172, 172, 173, 175, 178, 184, 188, 189, 191, 203, 204, 217, 222, 222, 223, 240, 281, 285, 286, 293, 294, 308, 313, 318], "highest_longitudinal_frequency_at_gamma_cm-1": 347, "frequencies_at_zone_boundary_cm-1": {"q = (0, 0, 1/2)": [30, 30, 36, 36, 51, 51, 65, 65, 69, 69, 79, 79, 88, 88, 91, 91, 101, 101, 107, 107, 111, 111, 125, 125, 129, 129, 135, 135, 143, 143, 150, 150, 162, 162, 163, 163, 172, 172, 176, 176, 180, 180, 188, 188, 199, 199, 206, 206, 223, 223, 228, 228, 286, 286, 298, 298, 304, 304, 331, 331], "q = (1/2, 0, 0)": [33, 46, 46, 48, 56, 59, 60, 66, 76, 76, 77, 81, 82, 90, 91, 92, 99, 101, 106, 117, 118, 119, 125, 127, 127, 128, 132, 132, 136, 146, 153, 154, 157, 161, 161, 169, 169, 172, 178, 180, 183, 184, 185, 193, 194, 195, 198, 200, 212, 215, 236, 236, 285, 286, 289, 292, 293, 304, 338, 341], "q = (0, 1/2, 0)": [39, 39, 48, 48, 55, 55, 61, 61, 72, 72, 78, 78, 85, 85, 89, 89, 101, 101, 111, 111, 119, 119, 124, 124, 129, 129, 136, 136, 144, 144, 150, 150, 155, 155, 164, 164, 173, 173, 178, 178, 183, 183, 190, 190, 194, 194, 197, 197, 204, 204, 237, 237, 290, 290, 296, 296, 298, 298, 339, 339], "q = (1/2, 0, 1/2)": [40, 40, 53, 53, 56, 56, 67, 67, 72, 72, 75, 75, 82, 82, 94, 94, 96, 96, 108, 108, 115, 115, 126, 126, 129, 129, 141, 141, 142, 142, 150, 150, 154, 154, 165, 165, 169, 169, 182, 182, 187, 187, 192, 192, 194, 194, 199, 199, 209, 209, 236, 236, 290, 290, 291, 291, 303, 303, 336, 336], "q = (0, 1/2, 1/2)": [40, 40, 48, 48, 58, 58, 61, 61, 70, 70, 81, 81, 89, 89, 94, 94, 104, 104, 112, 112, 113, 113, 122, 122, 126, 126, 138, 138, 142, 142, 151, 151, 162, 162, 163, 163, 172, 172, 176, 176, 185, 185, 188, 188, 192, 192, 194, 194, 210, 210, 238, 238, 284, 284, 293, 293, 295, 295, 345, 345], "q = (1/2, 1/2, 1/2)": [43, 43, 46, 46, 57, 57, 73, 73, 77, 77, 81, 81, 82, 82, 90, 90, 97, 97, 108, 108, 110, 110, 113, 113, 127, 127, 139, 139, 139, 139, 155, 155, 156, 156, 163, 163, 164, 164, 181, 181, 183, 183, 187, 187, 199, 199, 203, 203, 224, 224, 245, 245, 285, 285, 297, 297, 304, 304, 322, 322], "q = (1/2, 1/2, 0)": [46, 46, 53, 53, 59, 59, 67, 67, 70, 70, 74, 74, 83, 83, 92, 92, 101, 101, 107, 107, 110, 110, 117, 117, 129, 129, 133, 133, 148, 148, 154, 154, 161, 161, 164, 164, 171, 171, 176, 176, 181, 181, 187, 187, 192, 192, 203, 203, 224, 224, 236, 236, 286, 286, 304, 304, 308, 308, 318, 318]}, "dispersion_cm-1": {"(ζ, 0, 0)": {"ζ = 0": [0, 0, 0, 42, 49, 52, 56, 65, 76, 78, 86, 88, 89, 90, 92, 93, 94, 95, 99, 104, 112, 113, 121, 121, 123, 127, 135, 137, 137, 145, 145, 155, 156, 158, 162, 163, 172, 173, 175, 177, 178, 184, 189, 191, 202, 203, 206, 217, 222, 222, 223, 240, 284, 285, 286, 293, 307, 308, 318, 346], "ζ = 1/4*": [32, 35, 44, 47, 53, 60, 64, 66, 69, 71, 76, 79, 81, 83, 91, 96, 99, 100, 107, 109, 111, 114, 120, 123, 126, 128, 137, 138, 143, 147, 148, 153, 160, 161, 163, 166, 168, 171, 175, 181, 181, 182, 191, 191, 198, 199, 202, 202, 212, 223, 231, 236, 284, 287, 291, 295, 298, 309, 324, 344], "ζ = 1/2": [33, 46, 46, 48, 56, 59, 60, 66, 76, 76, 77, 81, 82, 90, 91, 92, 99, 101, 106, 117, 118, 119, 125, 127, 127, 128, 132, 132, 136, 146, 153, 154, 157, 161, 161, 169, 169, 172, 178, 180, 183, 184, 185, 193, 194, 195, 198, 200, 212, 215, 236, 236, 285, 286, 289, 292, 293, 304, 338, 341]}, "(0, ζ, 0)": {"ζ = 0": [0, 0, 0, 42, 46, 52, 56, 65, 76, 78, 86, 88, 88, 90, 93, 94, 95, 95, 101, 104, 105, 115, 118, 121, 121, 126, 137, 137, 137, 138, 146, 153, 156, 158, 162, 163, 172, 172, 173, 178, 184, 186, 188, 191, 202, 203, 204, 217, 222, 222, 226, 240, 281, 285, 286, 294, 308, 313, 317, 347], "ζ = 1/4*": [20, 29, 45, 47, 52, 55, 60, 62, 64, 73, 78, 80, 86, 89, 91, 94, 99, 102, 105, 110, 112, 115, 121, 122, 122, 126, 133, 139, 144, 144, 149, 149, 157, 160, 162, 167, 167, 176, 177, 180, 180, 184, 186, 189, 198, 199, 202, 207, 213, 215, 231, 236, 287, 288, 289, 293, 304, 311, 324, 346], "ζ = 1/2": [39, 39, 48, 48, 55, 55, 61, 61, 72, 72, 78, 78, 85, 85, 89, 89, 101, 101, 111, 111, 119, 119, 124, 124, 129, 129, 136, 136, 144, 144, 150, 150, 155, 155, 164, 164, 173, 173, 178, 178, 183, 183, 190, 190, 194, 194, 197, 197, 204, 204, 237, 237, 290, 290, 296, 296, 298, 298, 339, 339]}, "(0, 0, ζ)": {"ζ = 0": [0, 0, 0, 42, 52, 56, 58, 65, 76, 78, 86, 88, 90, 92, 93, 94, 95, 95, 99, 104, 106, 112, 121, 121, 123, 133, 135, 137, 137, 145, 151, 156, 158, 160, 162, 163, 172, 173, 175, 175, 178, 184, 189, 189, 191, 203, 209, 217, 222, 222, 223, 240, 285, 286, 293, 294, 307, 308, 318, 339], "ζ = 1/4*": [16, 19, 35, 39, 49, 50, 58, 67, 73, 77, 79, 83, 88, 90, 93, 94, 100, 100, 104, 104, 108, 110, 121, 124, 125, 133, 133, 136, 138, 146, 151, 155, 160, 161, 162, 167, 169, 171, 175, 175, 177, 186, 187, 191, 191, 202, 207, 213, 222, 224, 224, 235, 285, 286, 295, 296, 306, 307, 322, 338], "ζ = 1/2": [30, 30, 36, 36, 51, 51, 65, 65, 69, 69, 79, 79, 88, 88, 91, 91, 101, 101, 107, 107, 111, 111, 125, 125, 129, 129, 135, 135, 143, 143, 150, 150, 162, 162, 163, 163, 172, 172, 176, 176, 180, 180, 188, 188, 199, 199, 206, 206, 223, 223, 228, 228, 286, 286, 298, 298, 304, 304, 331, 331]}}, "density_of_states": {"bin_width_cm-1": 20, "percent_of_modes": [0, 2, 7, 9, 10, 9, 9, 9, 11, 11, 5, 4, 0, 0, 7, 3, 3, 1]}, "mean_frequency_cm-1": 155, "mean_frequency_by_element_cm-1": {"Na": 133, "Ti": 231, "Cl": 153}, "debye_temperature_of_the_mean_frequency_K": 297, "widest_gap_cm-1": 36, "branch_groups": [{"branches": 52, "range_cm-1": [0, 245], "kinetic_energy_percent": {"Cl": 61, "Na": 34}}, {"branches": 8, "range_cm-1": [281, 347], "kinetic_energy_percent": {"Cl": 53, "Ti": 44}}], "zero_point_energy_meV_per_atom": 28.8, "vibrational_free_energy_meV_per_atom": {"50 K": 28, "100 K": 23, "200 K": 1, "298 K": -31, "600 K": -175, "1000 K": -425}, "vibrational_entropy_J_per_K_mol_atoms": {"50 K": 4.8, "100 K": 13.6, "200 K": 27.3, "298 K": 36.5, "600 K": 53.4, "1000 K": 66.0}, "isochoric_heat_capacity_J_per_K_mol_atoms": {"50 K": 8.6, "100 K": 16.7, "200 K": 22.1, "298 K": 23.6, "600 K": 24.6, "1000 K": 24.8}, "isochoric_specific_heat_at_298_K_J_per_g_K": 0.716, "mean_on_site_force_constant_N_per_m": {"Na": 28, "Ti": 179, "Cl": 61}, "rms_displacement_along_one_axis_at_298_K_Å": {"Na": 0.19, "Ti": 0.117, "Cl": 0.158}, "rms_displacement_along_one_axis_at_0_K_Å": {"Na": 0.083, "Ti": 0.049, "Cl": 0.065}, "rms_displacement_by_axis_at_298_K_Å": {"Na": {"a": 0.184, "b": 0.161, "c": 0.213}, "Ti": {"a": 0.12, "b": 0.112, "c": 0.12}, "Cl": {"a": 0.158, "b": 0.151, "c": 0.162}}}, "ground_state": {"method": "r²SCAN+U", "program": "dft", "energy_above_hull_meV_per_atom": 2, "magnetic_order": "ferromagnetic", "kind_of_order_is_decided_in_this_method": false}, "notes_on_the_results": {"notes": ["The zone's boundary is listed only where a wave doubles the cell. The softest mode there has 66% of its kinetic energy on Cl, 21% on Na and 13% on Ti, and moves the atoms mostly along a.", "The forces are those of its calculated ferromagnetic order at 0 K.", "The remaining notes are on the crystal's structure and ground state.", "The magnetic order is undecided, since the lowest states are too close to rank with confidence.", "The gap depends on the order: in r²SCAN+U and on the same k-points, another state, with opposed spins and no net moment, has a gap that is 0.12 eV wider."]}, "run_times": {"this_property": ["r²SCAN+U single point, 146 runs (spin-polarised): from 30 s (20 atoms, 64 k-points) to 3.5 min (40 atoms, 32 k-points) on 16 vCPUs, summing to 4.9 h.", "PBEsol+U single point, 4 runs (20 atoms, spin-polarised): from 11 s (12 k-points, light settings) to 26 s (24 k-points) on 4 vCPUs (AMD EPYC), summing to 70 s.", "PBEsol+U single point (20 atoms, 90 k-points, spin-polarised): 18 s on 16 vCPUs (AMD EPYC).", "PBEsol+U search for the lowest filling of the orbitals, 2 runs (20 atoms, 8 k-points, spin-polarised, light settings): 19 s to 2.2 min each on 4 vCPUs (AMD EPYC).", "PBEsol+U relaxation (20 atoms, 24 k-points, spin-polarised, 4 steps): 16 s on 16 vCPUs (AMD EPYC).", "PBEsol+U single point with band energies, 3 runs (20 atoms, 90 k-points, spin-polarised): from 15 s (bands at 19 k-points) to 26 s (bands at 74 k-points) on 16 vCPUs (AMD EPYC), summing to 57 s.", "PBEsol+U DFPT permittivity and Born charges with their ground state (20 atoms, 36 k-points, further k-points of its own for the field's response, spin-polarised): 2.8 min on 16 vCPUs (AMD EPYC).", "phonopy, phonon spectrum and thermal properties from given force constants (20 atoms): 10 s on 4 vCPUs (Intel Xeon).", "phonopy, phonon density of states from given force constants (20 atoms): 2 s on 4 vCPUs (Intel Xeon).", "phonopy, phonon dispersion from given force constants (20 atoms): 2 s on 4 vCPUs (Intel Xeon).", "Together these used 80 vCPU-hours."]}}